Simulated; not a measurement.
{"formula": "CuIn2PSe2", "space_group": "I-4m2", "property": "Seebeck coefficient against doping and temperature", "of": {"carriers": "electrons"}, "method": {"name": "Boltzmann equation at a constant relaxation time, on r²SCAN's bands with spin–orbit coupling and without rVV10", "program": "The DFT code and BoltzTraP2 26.3.1", "known_error": "In our tests on six undoped semimetals at 300 K, it had the wrong sign in four, and missed the measured coefficients by 9 to 177 μV/K. In later tests with the DFT code on ScAs and WSi₂, whose bands overlap by over 1 eV, it had the right signs, and missed their small coefficients by up to 7 μV/K. In our tests on 18 doped crystals with gaps under 1 eV in r²SCAN, it missed 76 measured coefficients by 24 μV/K in the median, and nine in ten by under 100. Our checks add no k-points between the lines that a note describes, so a value can occasionally be off by several times what they show, above all where many bands cross near an edge, as in a supercell."}, "notes": ["The undoped values hang on the gap, and the coefficient above all on the assumption that electrons and holes have the same relaxation time.", "Each mass is that of one parabolic band with as many electrons and the same conductivity or Seebeck coefficient. Those are of the electrons alone, and count the undoped crystal's own among them.", "The values without an axis are for grains of all orientations side by side.", "While one sign of carrier conducts, the coefficient depends on how the relaxation time changes with energy, and not on its length. The second set of values has scattering in proportion to the density of states, which in doped crystals missed measurements by more, nearly always falling short, and sometimes had the wrong sign.", "Doping only moves the Fermi level in the static crystal's bands, which is crude at 10²¹ per cm³. Phonon drag and polarons are left out, and whether the crystal can be so doped or so heated isn't calculated.", "The remaining notes are on the crystal's structure and ground state.", "r²SCAN+rVV10 puts Cu's and Ag's filled d levels too high, so such a compound's gap is typically 0.6 to 1.1 eV too narrow, and can close."], "caution": "Some of these results are doubtful; see the notes after them.", "structure": {"cell": {"a": 4.131, "c": 17.335}, "sites": [["Cu", "2a", 0, 0, 0], ["In", "4e", 0, 0, 0.3352], ["P", "2c", 0, 0.5, 0.25], ["Se", "4f", 0, 0.5, 0.5722]], "relaxed_in": "r²SCAN+rVV10", "starting_structure": "a calculated one, made by putting other elements into a structure from the Materials Project or the Crystallography Open Database and relaxing it with the learned potential PET-OMat"}, "values": {"net_doping_per_cm3": [1e+18, 1e+19, 1e+20, 1e+21], "seebeck_coefficient_microvolt_per_K": {"300 K": [null, -49, null, null], "600 K": [-110, -94, null, null], "900 K": [-88, -105, null, null]}, "seebeck_coefficient_with_scattering_by_density_of_states_microvolt_per_K": {"300 K": [null, -5, null, null], "600 K": [null, -18, null, null], "900 K": [-48, -31, null, null]}, "seebeck_coefficient_by_axis_microvolt_per_K": {"a": {"300 K": [-116, -48, null, null], "600 K": [-103, -93, null, null], "900 K": [-75, -100, null, null]}, "c": {"300 K": [null, -49, null, null], "600 K": [-123, -95, null, null], "900 K": [-112, -114, null, null]}}, "conductivity_over_relaxation_time_1e18_per_ohm_m_s": {"300 K": [0.46, 2.6, null, null], "600 K": [0.95, 2.5, null, null], "900 K": [2.1, 2.9, null, null]}, "conductivity_over_relaxation_time_by_axis_1e18_per_ohm_m_s": {"a": {"300 K": [0.45, 2.5, null, null], "600 K": [0.94, 2.4, null, null], "900 K": [2.1, 2.8, null, null]}, "c": {"300 K": [null, 2.7, null, null], "600 K": [0.99, 2.6, null, null], "900 K": [2.2, 3.0, null, null]}}, "undoped_seebeck_coefficient_microvolt_per_K": {"300 K": null, "600 K": -101, "900 K": -84}, "undoped_seebeck_coefficient_with_scattering_by_density_of_states_microvolt_per_K": {"300 K": null, "600 K": null, "900 K": -50}, "undoped_seebeck_coefficient_by_axis_microvolt_per_K": {"a": {"300 K": null, "600 K": -92, "900 K": -70}, "c": {"300 K": null, "600 K": -120, "900 K": -110}}, "undoped_conductivity_over_relaxation_time_1e18_per_ohm_m_s": {"300 K": null, "600 K": 0.85, "900 K": 2.1}, "undoped_conductivity_over_relaxation_time_by_axis_1e18_per_ohm_m_s": {"a": {"300 K": 0.12, "600 K": 0.84, "900 K": 2.1}, "c": {"300 K": null, "600 K": 0.87, "900 K": 2.1}}, "undoped_carriers_of_each_sign_per_cm3": {"300 K": 2.1e+17, "600 K": 2.4e+18, "900 K": 8.2e+18}, "fermi_level_above_the_conduction_band_bottom_eV": {"300 K": [0.08, 0.25, null, null], "600 K": [0.11, 0.23, null, null], "900 K": [0.17, 0.23, null, null]}, "conductivity_mass_in_electron_masses": {"300 K": [0.062, 0.11, null, null], "600 K": [0.089, 0.12, null, null], "900 K": [0.12, 0.14, null, null]}, "seebeck_mass_in_electron_masses": {"300 K": [null, 0.076, null, null], "600 K": [0.062, 0.08, null, null], "900 K": [0.085, 0.093, null, null]}, "highest_power_factor_over_relaxation_time_1e10_W_per_m_K2_s": {"300 K": null, "600 K": null, "900 K": 5.3}, "doping_at_that_power_factor_per_cm3": {"300 K": null, "600 K": null, "900 K": 7e+19}, "seebeck_coefficient_at_that_power_factor_microvolt_per_K": {"300 K": null, "600 K": null, "900 K": -76}, "with_a_coefficient_of_at_least_100_microvolt_per_K": {"highest_power_factor_over_relaxation_time_1e10_W_per_m_K2_s": {"300 K": null, "600 K": 2.1, "900 K": 4.2}, "doping_at_that_power_factor_per_cm3": {"300 K": null, "600 K": 8e+18, "900 K": 2e+19}, "seebeck_coefficient_at_that_power_factor_microvolt_per_K": {"300 K": null, "600 K": -100, "900 K": -100}}, "gap_of_these_bands_eV": 0.12}, "ground_state": {"method": "r²SCAN+rVV10", "program": "dft", "energy_above_hull_meV_per_atom": 12, "magnetic_order": "none"}, "notes_on_the_results": {"notes": ["The undoped crystal's own electrons and holes change the coefficient by 10 μV/K or more up to 10¹⁸ per cm³ at 600 K and up to 10¹⁹ at 900 K, and the second set's often at heavier doping and lower temperature too. Those values hang on the gap, and on giving electrons and holes the same relaxation time. r²SCAN usually makes a gap too narrow. HSE06 gives these bands a gap of 0.77 eV.", "The bands have a gap of 0.12 eV, against a gap of 0.14 eV without spin–orbit coupling. A narrow gap or an overlap can change much with the method, and these results with it.", "Within 0.3 eV of their bottom, the conduction bands have minima at Γ (one valley).", "The sums count the calculated bands' states within 1.2 eV of the band edges, with BoltzTraP2's limit on the Fermi function's argument (fd._FD_XMAX) set to 60. For the second set, our script finds the mean squared velocity at each energy in bins of 0.005 meV, on up to eight randomly shifted k-meshes.", "BoltzTraP2 interpolated the bands from 380 k-points that symmetry leaves distinct, and misses further points near the edges by about 1 meV. The crystal's lattice planes lie up to 8.7 Å apart, so each k-point near a band edge was put on a line of 12 across the zone, at right angles to those planes. As a check, the sums were repeated with lines of half as many, and with a Fourier series that is smoother from one line to the next, and on a coarser mesh of the interpolated bands, each time with other random shifts. That changes the given tables of Seebeck coefficients and conductivities by 5% or less, with a coefficient's size taken as at least 86 μV/K and at most 500. Any that it changes by over 5%, or doesn't give, is null, as is an axis's coefficient wherever its conductivity is. So is any mass or power factor that rests on one, or itself changes by over 10%, or whose best doping isn't settled.", "A Seebeck coefficient is also null where the Fermi level would lie over 0.5 eV beyond the gap, which wasn't calculated.", "The highest power factor is sought among the dopings of 10¹⁷ to 10²¹ per cm³ that give the coefficient the carriers' own sign, and leave the Fermi level within 0.5 eV of the gap. At 900 K it is still rising at one of those limits. At 900 K its coefficient is under 100 μV/K in size, so the carriers' own conduction of heat would leave a poor thermoelectric."]}, "run_times": {"this_property": ["r²SCAN single point, 2 runs (6 atoms): 7 s (64 k-points) and 10 s (243 k-points) on 4 vCPUs (AMD EPYC).", "r²SCAN single point with band energies, 2 runs (6 atoms, 144 k-points): 8 s (bands at 3 k-points) and 15 s (bands at 87 k-points) on 4 vCPUs (AMD EPYC).", "r²SCAN+SOC single point with band energies, 3 runs (6 atoms, 147 k-points): from 19 s (bands at 30 k-points) to 24 s (bands at 89 k-points) on 16 vCPUs (AMD EPYC), summing to 63 s.", "r²SCAN+SOC single point with band energies, 2 runs (6 atoms, 147 k-points): 30 s (bands at 12 k-points) and 89 s (bands at 230 k-points) on 4 vCPUs.", "BoltzTraP2, band interpolation and Boltzmann transport, 4 runs (6 atoms, 8 bands): from 14 s to 47 s (both of those: 380 irreducible k-points) on 4 vCPUs (AMD EPYC), summing to 1.8 min.", "BoltzTraP2, band interpolation and search for valleys (6 atoms, 8 bands, 156 irreducible k-points): 17 s on 4 vCPUs (AMD EPYC).", "Together these used 36 vCPU-minutes."]}}